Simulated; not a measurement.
{"title": "The resistivity that dilute Ge adds to CuAl2", "method": "Plane-wave PAW DFT in our DFT code, at 570 eV with a Fermi–Dirac smearing of 0.1 eV. In a small cell of 96 sites, r²SCAN relaxed each defect from one or more shaken starts with no symmetry, and the lowest end was searched for lower electronic and magnetic states in each functional but LAK, which is run without spin, and only where r²SCAN finds no moment. A moment that gains under 0.01 eV is dropped. That form, and up to two within 0.2 eV of it, were then relaxed with their symmetry held in a large cell of 192 sites at the crystal's own lattice, which chose between them. The resistivity is that of a lone defect in the infinite metal, to all orders in the large cell's self-consistent potential (on 3×3×3 k-points), and is averaged over its equivalent sites and orientations. One at.% is one defect for each 100 of the crystal's atoms. PBEsol, RPBE and LAK take the same structure, scaled to their own volume of the crystal. It's the cold, dilute limit, with no phonons, clusters or Kondo effect, and with no spin–orbit coupling unless that is named.", "our tests": "In our r²SCAN tests on about ten symmetric defects in six good metals, a denser mesh or a smearing of 0.04 eV changed the resistivity by at most 2%, and a cell of half the size by at most 4% (or 5% for one very weak scatterer). On 28 impurities' places, about twice as many fresh starts of the same kinds found nothing lower by more than about 0.01 eV, but other kinds of start often did. The functionals' spread is no bound on the error. Where H, B, C, N, O, F, P, S, Cl or Ar stands for a host atom, it was also searched from farther off that site. That found a lower form or pair at about one site in five, as their records say. Other guests had that search only in a few roomy hosts. About 600 of the searched sites also had a wider search in VASP, which led to a still lower form or pair at about 4% of them, so some of the rest probably have one too.", "lab check": "This method passed its lab check on elemental metals. The main method differed from the measured residual resistivities of 67 solutes and vacancies, in 12 elemental metals, by 30% on average, where our limit for passing is 35%. The 6 vacancies were off by a factor of 1.6 on average (5 too high), and the 12 solutes in cobalt by a factor of 1.6 on average (11 too low). The worst was a magnetic solute, too low by a factor of 4.9 in r²SCAN, but within a quarter in three other functionals. The main method differed from 6 less certain values, among them Ru's only two, by a factor of 2.3 on average. We found no measurement for Rh, Ir or a compound.", "host": {"formula": "CuAl2", "structure": "θ phase", "space group": "I4/mcm (140)", "a, b and c in r²SCAN, Å": [6.001, 6.001, 4.8]}, "defects": [{"defect": "Ge on the Cu site", "the added resistivity in the dilute limit, in µΩ·cm per at.%, as a mean over directions": {"r²SCAN": 2.8, "PBEsol": 2.47, "RPBE": 2.33, "LAK": 2.86}, "the methods' range, as % of their mean": 20, "that resistivity along each axis, in r²SCAN": {"a": 2.98, "c": 2.44}, "that resistivity from the small cell, in r²SCAN": {"relaxed": 2.87, "with the host's atoms left on their sites": 4.0}, "the relaxed defect, in r²SCAN": {"nearest atoms' distances from it, Å (and those of their sites in the perfect crystal)": ["2 Cu at 2.39 (2.40)", "8 Al at 2.68 (2.56)"], "largest move of a host atom, Å": 0.13, "swelling of the crystal at a fixed number of sites, Å³, from the stress": 8.7}, "search": {"starts": 1}}, {"defect": "Ge on the Al site", "the added resistivity in the dilute limit, in µΩ·cm per at.%, as a mean over directions": {"r²SCAN": 1.96, "PBEsol": 1.67, "RPBE": 1.56, "LAK": 1.9}, "the methods' range, as % of their mean": 23, "that resistivity along each axis, in r²SCAN": {"a": 2.02, "c": 1.84}, "that resistivity from the small cell, in r²SCAN": {"relaxed": 1.97, "with the host's atoms left on their sites": 1.86}, "the relaxed defect, in r²SCAN": {"nearest atoms' distances from it, Å (and those of their sites in the perfect crystal)": ["4 Cu at 2.57 (2.58)", "1 Al at 2.60 (2.64)", "2 Al at 2.88 (2.89)", "4 Al at 3.09 (3.04)"], "largest move of a host atom, Å": 0.05, "distance from the site's middle, Å": 0.06, "swelling of the crystal at a fixed number of sites, Å³, from the stress": 1.6, "Bader charge, e": -0.66, "host atoms' median Bader charges, e": {"Cu": -2.11, "Al": 1.05}}, "search": {"starts": 1}}], "where it sits": {"about": "Each place's energy over the lowest one's, in eV, with any host atom that it replaces returned to the crystal. Vibrations are left out, and this doesn't say how much dissolves. The energies depend on the host's chemical potentials, and are given at the two outer bounds, where one of its own point defects costs nothing. A compound that forms a second phase first can stop an eV or more short of either. A functional is left out if those defects lack it, or if in it they would form by themselves. A place that is lowest at both bounds is lowest at any composition, and otherwise these don't settle it.", "at the bound that is rich in Cu": {"on the Cu site": {"r²SCAN": 1.24, "PBEsol": 1.26, "RPBE": 1.12}, "on the Al site": {"r²SCAN": 0.0, "PBEsol": 0.0, "RPBE": 0.0}}, "at the bound that is rich in Al": {"on the Cu site": {"r²SCAN": 0.0, "PBEsol": 0.0, "RPBE": 0.0}, "on the Al site": {"r²SCAN": 0.09, "PBEsol": 0.08, "RPBE": 0.01}}, "halfway between those": {"on the Cu site": {"r²SCAN": 0.58, "PBEsol": 0.59, "RPBE": 0.55}, "on the Al site": {"r²SCAN": 0.0, "PBEsol": 0.0, "RPBE": 0.0}}}, "series": ["The resistivity of Ge in place of an atom in conductors for wiring", "The resistivity of foreign atoms on the Cu site of CuAl2", "The resistivity of foreign atoms on the Al site of CuAl2"], "structures, in r²SCAN": {"crystal": {"primitive vectors, Å": [[0.0, 0.0, -4.8004], [3.0007, -3.0007, -2.4002], [-3.0007, -3.0007, 2.4002]], "atoms, Å": ["Cu 0 0 -1.2001", "Cu 0 0 -3.6003", "Al 0.9557 -2.045 -2.4002", "Al -0.9557 -3.9564 -2.4002", "Al -0.9557 -2.045 0", "Al 0.9557 -3.9564 -4.8004"], "supercell, in primitive vectors": [[4, -2, 2], [2, -2, -2], [0, 2, -2]]}, "Ge on the Cu site": {"place in the crystal, Å": [0.0, 0.0, -1.2], "nearest atoms, from there": ["Ge 0 0 0", "Cu 0 0 -2.395", "Cu 0 0 2.395", "Al 0.991 -2.152 -1.262", "Al -0.991 -2.152 1.262", "Al 0.991 2.152 1.262", "Al 2.152 -0.991 1.262", "Al 2.152 0.991 -1.262", "Al -0.991 2.152 -1.262", "Al -2.152 0.991 1.262", "Al -2.152 -0.991 -1.262", "Al -0.95 -2.055 -3.598", "Al -2.055 0.95 -3.598", "Al -0.95 2.055 3.598", "Al -2.055 -0.95 3.598", "Al 2.055 0.95 3.598", "Al 0.95 -2.055 3.598", "Al 2.055 -0.95 -3.598", "Al 0.95 2.055 -3.598"]}, "Ge on the Al site": {"place in the crystal, Å": [0.956, -2.045, -2.4], "nearest atoms, from there": ["Ge -0.045 -0.045 0", "Cu -0.962 2.035 1.198", "Cu -0.962 2.035 -1.198", "Cu 2.035 -0.962 -1.198", "Cu 2.035 -0.962 1.198", "Al -1.883 -1.883 0", "Al 1.084 1.084 2.393", "Al 1.084 1.084 -2.393", "Al -1.931 -0.001 2.445", "Al -0.001 -1.931 -2.445", "Al -1.931 -0.001 -2.445", "Al -0.001 -1.931 2.445", "Al 3.022 1.099 0", "Al 1.099 3.022 0", "Al 1.117 -3.044 0", "Al -3.044 1.117 0", "Cu -0.95 -3.939 1.201", "Cu -0.95 -3.939 -1.201", "Cu -3.939 -0.95 1.201", "Cu -3.939 -0.95 -1.201", "Cu -0.955 2.042 -3.601", "Cu 2.042 -0.955 -3.601", "Cu -0.955 2.042 3.601", "Cu 2.042 -0.955 3.601", "Al 4.084 -1.91 0", "Al -1.91 4.084 0"]}}, "run_times": ["r²SCAN relaxation of the perfect crystal in our DFT code (6 atoms): 16 s on 8 vCPUs (AMD EPYC).", "r²SCAN relaxations from several starts, without symmetry, in our DFT code, 2 runs (96 atoms): 739 to 825 s each on 16 vCPUs (Intel Xeon 6975P-C, Intel Xeon Platinum 8488C).", "r²SCAN search for lower electronic states in our DFT code, 2 runs (96 atoms): 664 to 813 s each on 16 vCPUs (Intel Xeon, Intel Xeon 6975P-C).", "PBEsol stresses of the perfect crystal, for its volume, in our DFT code (6 atoms): 25 s on 8 vCPUs (AMD EPYC).", "PBEsol search for lower electronic states in our DFT code, 2 runs (96 atoms): 119 to 214 s each on 16 vCPUs (AMD EPYC 9R45, Intel Xeon).", "RPBE stresses of the perfect crystal, for its volume, in our DFT code (6 atoms): 25 s on 8 vCPUs (AMD EPYC).", "RPBE search for lower electronic states in our DFT code, 2 runs (96 atoms): 500 to 609 s each on 16 vCPUs (Intel Xeon).", "r²SCAN relaxation in our DFT code, 2 runs (192 atoms): 154 to 222 s each on 16 vCPUs (AMD EPYC, Intel Xeon).", "r²SCAN residual resistivity in our DFT code, 6 runs (96 to 192 atoms): 94 to 828 s each on 16 vCPUs (AMD EPYC, Intel Xeon, Intel Xeon 6975P-C, Intel Xeon Platinum 8488C).", "PBEsol residual resistivity in our DFT code, 2 runs (192 atoms): 164 to 382 s each on 16 vCPUs (AMD EPYC, Intel Xeon Platinum 8488C).", "RPBE residual resistivity in our DFT code, 2 runs (192 atoms): 351 to 495 s each on 16 vCPUs (AMD EPYC 9755, Intel Xeon).", "LAK stresses of the perfect crystal, for its volume, in our DFT code (6 atoms): 29 s on 8 vCPUs (AMD EPYC).", "LAK residual resistivity in our DFT code, 2 runs (192 atoms): 182 to 488 s each on 16 vCPUs (AMD EPYC, Intel Xeon 6975P-C).", "r²SCAN single point on the perfect supercell in our DFT code, 2 runs (96 to 192 atoms): 13 to 20 s each on 16 vCPUs (AMD EPYC).", "PBEsol single point on the perfect supercell in our DFT code (192 atoms): 22 s on 16 vCPUs (AMD EPYC).", "RPBE single point on the perfect supercell in our DFT code (192 atoms): 16 s on 16 vCPUs (AMD EPYC).", "r²SCAN stresses of the perfect crystal, for its volume, in our DFT code (6 atoms): 40 s on 8 vCPUs (AMD EPYC)."]}